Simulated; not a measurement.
{"formula": "Li2Mn2CrO6", "space_group": "P2_1", "property": "magnetic ground state among collinear orders", "method": {"name": "r²SCAN+U (U = 1.7 eV on Mn and 1 eV on Cr)", "program": "dft", "known_error": "On oxides and halides with a U in our tests, it told rightly whether a magnet has a net moment or is an antiferromagnet in 158 of 184, missed measured ordered moments by 0.3 μB on average, and gave an order to 10 of 11 that really have none. Its competing phases and elements may have used any of our builds. Put on one zero, their energies agreed within 0.13 meV per atom in nine of ten, but about one magnetic run in fifty ended in another state."}, "notes": ["The moments are spins alone, and a site's is that within a sphere whose radius is about 0.4 of its atom's shortest bond.", "A label such as Mn1 counts that element's sites, in the structure's order.", "In our tests on oxides, the gap in r²SCAN with a U missed measured ones by 0.5 eV on average, and was about as often too wide as too narrow."], "caution": "Some of these results are doubtful; see the notes after them.", "structure": {"cell": {"a": 4.936, "b": 9.945, "c": 5.085, "beta": 118.86}, "sites": [["Li", "2a", 0.0332, 0, 0.2855], ["Li", "2a", 0.3313, 0.5035, 0.4055], ["Mn", "2a", 0.0063, 0.2399, 0.9015], ["Mn", "2a", 0.3337, 0.2441, 0.5647], ["Cr", "2a", 0.336, 0.7482, 0.77], ["O", "2a", 0.0016, 0.6404, 0.4502], ["O", "2a", 0.0242, 0.3467, 0.2509], ["O", "2a", 0.316, 0.3445, 0.8804], ["O", "2a", 0.3303, 0.6429, 0.1085], ["O", "2a", 0.3545, 0.1347, 0.2746], ["O", "2a", 0.3572, 0.8525, 0.4507]], "relaxed_in": "r²SCAN+U (U = 1.7 eV on Mn and 1 eV on Cr)", "starting_structure": "a calculated one from the Alexandria database"}, "values": {"magnetic_order": "antiferromagnetic", "kind_of_order_is_decided_in_this_method": true, "net_moment_μB_per_formula_unit": 0.0, "site_moments_μB": {"Mn1": [3.31, -3.31], "Mn2": [2.58, -2.58], "Cr": [2.39, -2.39], "O5": [0.04, -0.04], "O6": [0.04, -0.04]}, "list_of_orders": [{"order": "the ground state's order (spins opposed in all of the Mn1–Mn2 pairs at 2.88 Å, all of the Cr–Mn2 pairs at 2.88 Å, all of the Cr–Mn1 pairs at 2.88 Å and all of the Cr–Mn2 pairs at 5.03 Å)", "energy_meV_per_magnetic_atom": -10.2}, {"order": "spins opposed in all of the Mn1–Mn2 pairs at 2.88 Å, all of the Cr–Mn2 pairs at 2.88 Å, all of the Cr–Mn1 pairs at 2.88 Å and none of the Cr–Mn2 pairs at 5.03 Å", "energy_meV_per_magnetic_atom": -10.0}, {"order": "spins opposed in all of the Mn1–Mn2 pairs at 2.88 Å, none of the Cr–Mn2 pairs at 2.88 Å, none of the Cr–Mn1 pairs at 2.88 Å and all of the Cr–Mn2 pairs at 5.03 Å", "energy_meV_per_magnetic_atom": -5.7}, {"order": "Cr opposed to Mn (spins opposed in none of the Mn1–Mn2 pairs at 2.88 Å, all of the Cr–Mn2 pairs at 2.88 Å, all of the Cr–Mn1 pairs at 2.88 Å and all of the Cr–Mn2 pairs at 5.03 Å)", "energy_meV_per_magnetic_atom": -0.3}, {"order": "parallel spins", "energy_meV_per_magnetic_atom": 0}]}, "ground_state": {"method": "r²SCAN+U", "program": "dft", "energy_above_hull_meV_per_atom": 73}, "notes_on_the_results": {"notes": ["By their coarse meshes of k-points, the list's energies can be several meV off.", "Spins are opposed in all of the Cr–Mn1 pairs at 2.85 Å and in all of the Mn1–Mn2 pairs at 2.87 Å.", "This is the lowest state found from 44 collinear starts. The list's distances and energies, per Mn or Cr atom, are from rougher runs with fewer k-points, on the structure relaxed from parallel spins. With the two compared states relaxed and with the full k-points, this state lies 14.9 meV per Mn or Cr atom below parallel spins. The list leaves out further states, from −5.6 up.", "The electrons with a U may settle in several states, and this is the lowest that a search found in this cell."]}}